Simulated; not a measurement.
{"formula": "MnPaO3", "space_group": "R-3c", "property": "band gap", "method": {"name": "HSE06, without phonons or spin–orbit coupling", "program": "dft", "known_error": "We have no test on such magnets, and in our tests on four magnetic dioxides of actinides HSE06 missed the measured gap by 0.3 eV on average."}, "notes": ["HSE06 can hold up moments and open a false gap in a compound that is really a metal, as many with one d electron or a mixed valence are.", "HSE06 with spin–orbit coupling isn't set up here for magnets.", "Spin–orbit coupling, which is left out, splits a partly filled f shell, and may change this gap markedly.", "The remaining notes are on the crystal's structure and ground state.", "Few compounds of Pa have been made, so a missing competing phase is likelier than usual.", "A partly filled 5f shell has several states in r²SCAN, and a calculation can end in one that is up to 0.1 eV per atom above the lowest, with another gap and another ranking of the magnetic orders.", "r²SCAN puts the filled 5f levels of protactinium too high and the empty ones too low, which can close a gap, and then makes its magnetic order unreliable.", "r²SCAN+U can choose the wrong magnetic order, or give one to a crystal that really has none."], "caution": "The crystal's structure or ground state is in some doubt; see the notes after the results.", "values": {"band_gap_eV": 0.86, "gap_type": "direct", "valence_top_at": "Γ", "conduction_bottom_at": "Γ", "least_direct_gap_eV": 0.86, "band_gap_with_spin_orbit_eV": null, "sizes_of_the_largest_moments_within_atomic_spheres_μB": {"Mn": 4.01, "Pa": 0.75}}, "structure": {"cell": {"a": 5.755, "c": 15.502}, "sites": [["Mn", "6a", 0, 0, 0.25], ["Pa", "6b", 0, 0, 0], ["O", "18e", 0.3495, 0, 0.25]], "relaxed_in": "r²SCAN+U (U = 1.7 eV on Mn)", "starting_structure": "a calculated one from the Open Quantum Materials Database"}, "ground_state": {"method": "r²SCAN+U", "program": "dft", "energy_above_hull_meV_per_atom": 218, "band_gap_eV": 0.0, "band_gap_with_spin_orbit_eV": 0.0, "magnetic_order": "ferrimagnetic", "kind_of_order_is_decided_in_this_method": false}, "notes_on_the_results": {"notes": ["Both edges belong to the minority spin.", "The structure was relaxed as a metal's, since r²SCAN+U leaves it no gap.", "The remaining notes are on the crystal's structure and ground state.", "The lowest calculated mixture of competing phases rests on the fitted energy of Mn, with which that metal's compounds are usually off by 0.1 eV for each of its atoms, and seldom by over 0.3. Alloys and other metal-rich compounds of Mn are left out in r²SCAN+U, and one of them might lower the mixture.", "The ground state's moments on protactinium are the spins alone, without the orbital moments that spin–orbit coupling brings. The real moments on protactinium, and their order, may be quite different, or they may vanish.", "The magnetic order is undecided, since the lowest states are too close to rank with confidence.", "The crystal comes out as a metal with its U, which suits insulators: a U favours moments, and an order of charges or orbitals that would open a gap can be missed.", "Spin–orbit coupling takes the ground state's density of states at the Fermi level from 0.06 to 0.24 per eV per atom."]}, "run_times": {"this_property": ["HSE06 single point with band energies, 3 runs (10 atoms, 100 k-points, spin-polarised): from 2.4 min (bands at 3 k-points) to 5.4 min (bands at 6 k-points) on 16 vCPUs (Intel Xeon), summing to 11 min.", "PBEsol+U single point, 2 runs (10 atoms, 16 k-points, spin-polarised): 7 to 9 s each on 4 vCPUs (Intel Xeon).", "PBEsol+U search for the lowest filling of the orbitals (10 atoms, 16 k-points, spin-polarised, light settings): 18 s on 4 vCPUs (Intel Xeon).", "Together these used 3.0 vCPU-hours."]}}